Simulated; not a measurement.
{"formula": "BaAgSn2Se6", "space_group": "C2/c", "property": "band gap", "method": {"name": "HSE06, without phonons or spin–orbit coupling, but for the values that name the coupling", "program": "dft", "known_error": "In our tests HSE06 closed several narrow gaps, of up to 0.3 eV, and an optical one of 0.75 eV. A zero can also be false where the real crystal has a lower symmetry."}, "notes": ["The calculation keeps the crystal's symmetry, so it could miss a gap that needs orbitals or charges to order, or atoms to pair.", "The remaining notes are on the crystal's structure and ground state.", "r²SCAN+rVV10 puts Cu's and Ag's filled d levels too high, so such a compound's gap is typically 0.6 to 1.1 eV too narrow, and can close."], "values": {"band_gap_eV": 0.0, "band_gap_with_spin_orbit_eV": 0.0}, "structure": {"cell": {"a": 14.698, "b": 12.214, "c": 7.096, "beta": 113.2}, "sites": [["Ag", "4e", 0, 0.1091, 0.25], ["Ba", "4e", 0, 0.6951, 0.25], ["Sn", "8f", 0.2278, 0.3933, 0.3704], ["Se", "8f", 0.1008, 0.0769, 0.6296], ["Se", "8f", 0.1215, 0.4797, 0.5402], ["Se", "8f", 0.1606, 0.2088, 0.2154]], "relaxed_in": "r²SCAN+rVV10", "starting_structure": "a calculated one from the Alexandria database"}, "ground_state": {"method": "r²SCAN+rVV10", "program": "dft", "energy_above_hull_meV_per_atom": 100, "band_gap_eV": 0.0, "band_gap_with_spin_orbit_eV": 0.0, "magnetic_order": "none"}, "notes_on_the_results": {"notes": ["The valence and conduction bands overlap, by at least 0.28 eV.", "When HSE06 is made self-consistent with spin–orbit coupling, any gap is still under 0.05 eV."]}, "run_times": {"this_property": ["HSE06 single point with band energies (20 atoms, 36 k-points, bands at 8 k-points): 2.0 min on 32 vCPUs (Intel Xeon).", "HSE06 single point (20 atoms, 36 k-points): 52 s on 32 vCPUs (Intel Xeon).", "HSE06+SOC single point with band energies (20 atoms, 36 k-points, bands at 1 k-point): 18 min on 8 vCPUs (Intel Xeon).", "Together these used 4.0 vCPU-hours."]}}